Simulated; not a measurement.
{"material": "amorphous Y₀.₇Tb₀.₃O₁.₀₉N₀.₂₇ on 4H-SiC", "family": "amorphous insulators on GaN and silicon carbide", "design": {"channel": "4H-SiC", "host": "Y", "guest": "Tb", "share": 0.3, "nitrogen": 0.2}, "what": "one periodic stack of amorphous Y₀.₇Tb₀.₃O₁.₀₉N₀.₂₇ and 4H-SiC(0001), with two interfaces", "formula": "Tb12Y28C120H24N14O51Si120", "method": "Quenched from the melt with the learned potential PET-MAD, and partly relaxed in r²SCAN (our DFT code) with the channel's inner planes held. The barriers use this stack's line-up, HSE06 edges for the channel, and dielectric-dependent PBE0 edges for the vibrating glass. The channel is two mirrored halves, whose backs are capped with hydrogen and face each other across a gap.", "check_against_measurements": {"summary": "Barriers for holes were compared with 18 photoemission values from three groups, mostly of simple oxides on GaN. A change of insulator within one group's values was 0.63 eV off, against 1.03 eV for predicting no change, but among the metal oxides alone it was hardly better than predicting no change. Barriers for electrons failed the same check (1.6 eV off, no better than no change), and oxynitrides, the interface's own dipole and the other properties are unchecked.", "properties": {"barrier for holes": {"bar": "missed, with an error in a change of 0.63 eV, where 0.5 was allowed and predicting no change gives 1.03", "least_change_taken_as_resolved": "0.65 eV"}}, "failed": {"barrier for electrons": "an error in a change of 1.63 eV, against a bar of 0.50 and 1.60 for predicting no change"}}, "known_limit": "Against 12 measured cases on GaN and SiC, ten of this method's conduction edges were within about 0.8 eV, as often high as low. MgO's was about 3 eV too low, and that of an oxide of Al and Ti 1.5 eV too high. So a change in the barrier for electrons between insulators was no better than predicting none. Where our DFT code holds a lanthanide's 4f shell in the core, it uses pslibrary's PAW files with an added f projector. That projector was set by agreement with VASP, so a repeat in VASP isn't wholly independent.", "caveats": ["The learned potential treated Tb as Y. DFT has Tb with its 4f shell in the core, so the edges leave out any 4f levels.", "By our own rule, a cell is partly crystallised if its cations' strongest Bragg peak is over half a perfect crystal's. Glassy ones have 0.15 to 0.4 of it, and some lie between.", "The hybrid's gaps of these glasses can miss those of real films by about 2 eV either way. Silica's is 9.9 eV against a measured 8.9 (Afanas'ev and Stesmans, 2000), and MgO's barriers on GaN are 2.3 eV for holes and 0.1 for electrons, against a measured 1.2 and 2.8 (Supardan and colleagues, 2019)."], "quench_ps": 13.8, "partly_crystallised": false, "strongest_bragg_peak_of_the_cations": 0.301, "barriers_ev": {"electrons": -0.517, "holes": 1.221}, "r2scan_gap_at_one_k_point_ev": 1.611, "largest_force_left_ev_angstrom": 0.118, "structure_from_learned_potential": {"lattice_angstrom": [[9.228, 5.328, 0.0], [-9.228, 5.328, 0.0], [0.0, 0.0, 47.476]], "sites_fractional": [["Si", 0.001, 0.5061, 0.5779], ["Si", 0.1682, 0.8355, 0.5762], ["Si", 0.0056, 0.001, 0.5768], ["Si", 0.1666, 0.3337, 0.5762], ["Si", 0.3308, 0.6662, 0.5771], ["Si", 0.3356, 0.1716, 0.5767], ["Si", 0.5006, 0.5006, 0.5771], ["Si", 0.6706, 0.8352, 0.576], ["Si", 0.499, 0.9979, 0.5778], ["Si", 0.6685, 0.3252, 0.5802], ["Si", 0.8344, 0.6673, 0.5775], ["Si", 0.8357, 0.1647, 0.5773], ["C", 0.1669, 0.6683, 0.5635], ["C", 0.3354, 0.003, 0.5641], ["C", 0.1685, 0.1686, 0.5633], ["C", 0.3339, 0.5003, 0.5638], ["C", 0.5005, 0.8326, 0.5642], ["C", 0.5047, 0.3352, 0.5647], ["C", 0.6676, 0.6667, 0.564], ["C", 0.8375, 0.0007, 0.5637], ["C", 0.6676, 0.1621, 0.5644], ["C", 0.8318, 0.4985, 0.5649], ["C", 0.0003, 0.8325, 0.5636], ["C", 0.9996, 0.336, 0.5647], ["Si", 0.1664, 0.6667, 0.5241], ["Si", 0.334, 0.0008, 0.5243], ["Si", 0.167, 0.167, 0.5239], ["Si", 0.3335, 0.5, 0.5241], ["Si", 0.5, 0.8335, 0.5243], ["Si", 0.5013, 0.3338, 0.5247], ["Si", 0.6668, 0.6663, 0.5242], ["Si", 0.8339, 0.0003, 0.524], ["Si", 0.6667, 0.166, 0.5246], ["Si", 0.8327, 0.4994, 0.5249], ["Si", 0.9997, 0.8329, 0.5241], ["Si", 0.9994, 0.334, 0.5245], ["C", 0.1667, 0.5, 0.511], ["C", 0.3333, 0.8333, 0.511], ["C", 0.1667, 1.0, 0.511], ["C", 0.3333, 0.3333, 0.511], ["C", 0.5, 0.6667, 0.511], ["C", 0.5, 0.1667, 0.511], ["C", 0.6667, 0.5, 0.511], ["C", 0.8333, 0.8333, 0.511], ["C", 0.6667, 1.0, 0.511], ["C", 0.8333, 0.3333, 0.511], ["C", 0.0, 0.6667, 0.511], ["C", 0.0, 0.1667, 0.511], ["Si", 0.1667, 0.5, 0.4712], ["Si", 0.3333, 0.8333, 0.4712], ["Si", 0.1667, 1.0, 0.4712], ["Si", 0.3333, 0.3333, 0.4712], ["Si", 0.5, 0.6667, 0.4712], ["Si", 0.5, 0.1667, 0.4712], ["Si", 0.6667, 0.5, 0.4712], ["Si", 0.8333, 0.8333, 0.4712], ["Si", 0.6667, 1.0, 0.4712], ["Si", 0.8333, 0.3333, 0.4712], ["Si", 0.0, 0.6667, 0.4712], ["Si", 0.0, 0.1667, 0.4712], ["C", 0.1667, 0.6667, 0.4579], ["C", 0.3333, 0.0, 0.4579], ["C", 0.1667, 0.1667, 0.4579], ["C", 0.3333, 0.5, 0.4579], ["C", 0.5, 0.8333, 0.4579], ["C", 0.5, 0.3333, 0.4579], ["C", 0.6667, 0.6667, 0.4579], ["C", 0.8333, 0.0, 0.4579], ["C", 0.6667, 0.1667, 0.4579], ["C", 0.8333, 0.5, 0.4579], ["C", 0.0, 0.8333, 0.4579], ["C", 0.0, 0.3333, 0.4579], ["Si", 0.1667, 0.6667, 0.4181], ["Si", 0.3333, 0.0, 0.4181], ["Si", 0.1667, 0.1667, 0.4181], ["Si", 0.3333, 0.5, 0.4181], ["Si", 0.5, 0.8333, 0.4181], ["Si", 0.5, 0.3333, 0.4181], ["Si", 0.6667, 0.6667, 0.4181], ["Si", 0.8333, 0.0, 0.4181], ["Si", 0.6667, 0.1667, 0.4181], ["Si", 0.8333, 0.5, 0.4181], ["Si", 0.0, 0.8333, 0.4181], ["Si", 0.0, 0.3333, 0.4181], ["C", 1.0, 0.5, 0.405], ["C", 0.1667, 0.8333, 0.405], ["C", 0.0, 0.0, 0.405], ["C", 0.1667, 0.3333, 0.405], ["C", 0.3333, 0.6667, 0.405], ["C", 0.3333, 0.1667, 0.405], ["C", 0.5, 0.5, 0.405], ["C", 0.6667, 0.8333, 0.405], ["C", 0.5, 1.0, 0.405], ["C", 0.6667, 0.3333, 0.405], ["C", 0.8333, 0.6667, 0.405], ["C", 0.8333, 0.1667, 0.405], ["Si", 1.0, 0.5, 0.3651], ["Si", 0.1667, 0.8333, 0.3651], ["Si", 0.0, 0.0, 0.3651], ["Si", 0.1667, 0.3333, 0.3651], ["Si", 0.3333, 0.6667, 0.3651], ["Si", 0.3333, 0.1667, 0.3651], ["Si", 0.5, 0.5, 0.3651], ["Si", 0.6667, 0.8333, 0.3651], ["Si", 0.5, 1.0, 0.3651], ["Si", 0.6667, 0.3333, 0.3651], ["Si", 0.8333, 0.6667, 0.3651], ["Si", 0.8333, 0.1667, 0.3651], ["C", 0.1667, 0.6667, 0.3518], ["C", 0.3333, 0.0, 0.3518], ["C", 0.1667, 0.1667, 0.3518], ["C", 0.3333, 0.5, 0.3518], ["C", 0.5, 0.8333, 0.3518], ["C", 0.5, 0.3333, 0.3518], ["C", 0.6667, 0.6667, 0.3518], ["C", 0.8333, 0.0, 0.3518], ["C", 0.6667, 0.1667, 0.3518], ["C", 0.8333, 0.5, 0.3518], ["C", 0.0, 0.8333, 0.3518], ["C", 0.0, 0.3333, 0.3518], ["H", 0.1667, 0.6667, 0.3293], ["H", 0.3333, 0.0, 0.3293], ["H", 0.1667, 0.1667, 0.3293], ["H", 0.3333, 0.5, 0.3293], ["H", 0.5, 0.8333, 0.3293], ["H", 0.5, 0.3333, 0.3293], ["H", 0.6667, 0.6667, 0.3293], ["H", 0.8333, 0.0, 0.3293], ["H", 0.6667, 0.1667, 0.3293], ["H", 0.8333, 0.5, 0.3293], ["H", 0.0, 0.8333, 0.3293], ["H", 0.0, 0.3333, 0.3293], ["Si", 0.0025, 0.5039, 0.9969], ["Si", 0.1653, 0.8402, 0.9999], ["Si", 0.9949, 0.9977, 0.9998], ["Si", 0.1673, 0.3315, 0.9986], ["Si", 0.3363, 0.6721, 0.9983], ["Si", 0.3307, 0.1678, 0.9999], ["Si", 0.5006, 0.5002, 0.0069], ["Si", 0.6626, 0.8278, 0.9994], ["Si", 0.4963, 0.0026, 0.0006], ["Si", 0.6696, 0.3339, 0.999], ["Si", 0.8327, 0.6637, 0.9986], ["Si", 0.8308, 0.1626, 0.9978], ["C", 0.1674, 0.6701, 0.0121], ["C", 0.3317, 0.0038, 0.014], ["C", 0.164, 0.1655, 0.013], ["C", 0.3325, 0.5004, 0.0125], ["C", 0.4999, 0.8357, 0.0133], ["C", 0.5006, 0.3323, 0.0131], ["C", 0.6686, 0.665, 0.0139], ["C", 0.8298, 0.9972, 0.0131], ["C", 0.6669, 0.1678, 0.0129], ["C", 0.8347, 0.5001, 0.0122], ["C", 0.995, 0.8314, 0.013], ["C", 0.0009, 0.3342, 0.0113], ["Si", 0.1667, 0.6673, 0.0521], ["Si", 0.3328, 0.0003, 0.0532], ["Si", 0.1654, 0.166, 0.0528], ["Si", 0.3323, 0.5002, 0.0533], ["Si", 0.4999, 0.8343, 0.0527], ["Si", 0.5004, 0.3325, 0.0536], ["Si", 0.668, 0.6672, 0.0538], ["Si", 0.8326, 0.9999, 0.0526], ["Si", 0.6675, 0.167, 0.0526], ["Si", 0.8344, 0.5001, 0.0523], ["Si", 0.9988, 0.8326, 0.0528], ["Si", 0.9999, 0.3334, 0.0518], ["C", 0.1667, 0.5, 0.0662], ["C", 0.3333, 0.8333, 0.0662], ["C", 0.1667, 1.0, 0.0662], ["C", 0.3333, 0.3333, 0.0662], ["C", 0.5, 0.6667, 0.0662], ["C", 0.5, 0.1667, 0.0662], ["C", 0.6667, 0.5, 0.0662], ["C", 0.8333, 0.8333, 0.0662], ["C", 0.6667, 1.0, 0.0662], ["C", 0.8333, 0.3333, 0.0662], ["C", 0.0, 0.6667, 0.0662], ["C", 0.0, 0.1667, 0.0662], ["Si", 0.1667, 0.5, 0.1061], ["Si", 0.3333, 0.8333, 0.1061], ["Si", 0.1667, 1.0, 0.1061], ["Si", 0.3333, 0.3333, 0.1061], ["Si", 0.5, 0.6667, 0.1061], ["Si", 0.5, 0.1667, 0.1061], ["Si", 0.6667, 0.5, 0.1061], ["Si", 0.8333, 0.8333, 0.1061], ["Si", 0.6667, 1.0, 0.1061], ["Si", 0.8333, 0.3333, 0.1061], ["Si", 0.0, 0.6667, 0.1061], ["Si", 0.0, 0.1667, 0.1061], ["C", 0.1667, 0.6667, 0.1194], ["C", 0.3333, 0.0, 0.1194], ["C", 0.1667, 0.1667, 0.1194], ["C", 0.3333, 0.5, 0.1194], ["C", 0.5, 0.8333, 0.1194], ["C", 0.5, 0.3333, 0.1194], ["C", 0.6667, 0.6667, 0.1194], ["C", 0.8333, 0.0, 0.1194], ["C", 0.6667, 0.1667, 0.1194], ["C", 0.8333, 0.5, 0.1194], ["C", 0.0, 0.8333, 0.1194], ["C", 0.0, 0.3333, 0.1194], ["Si", 0.1667, 0.6667, 0.1591], ["Si", 0.3333, 0.0, 0.1591], ["Si", 0.1667, 0.1667, 0.1591], ["Si", 0.3333, 0.5, 0.1591], ["Si", 0.5, 0.8333, 0.1591], ["Si", 0.5, 0.3333, 0.1591], ["Si", 0.6667, 0.6667, 0.1591], ["Si", 0.8333, 0.0, 0.1591], ["Si", 0.6667, 0.1667, 0.1591], ["Si", 0.8333, 0.5, 0.1591], ["Si", 0.0, 0.8333, 0.1591], ["Si", 0.0, 0.3333, 0.1591], ["C", 1.0, 0.5, 0.1722], ["C", 0.1667, 0.8333, 0.1722], ["C", 0.0, 0.0, 0.1722], ["C", 0.1667, 0.3333, 0.1722], ["C", 0.3333, 0.6667, 0.1722], ["C", 0.3333, 0.1667, 0.1722], ["C", 0.5, 0.5, 0.1722], ["C", 0.6667, 0.8333, 0.1722], ["C", 0.5, 1.0, 0.1722], ["C", 0.6667, 0.3333, 0.1722], ["C", 0.8333, 0.6667, 0.1722], ["C", 0.8333, 0.1667, 0.1722], ["Si", 1.0, 0.5, 0.2121], ["Si", 0.1667, 0.8333, 0.2121], ["Si", 0.0, 0.0, 0.2121], ["Si", 0.1667, 0.3333, 0.2121], ["Si", 0.3333, 0.6667, 0.2121], ["Si", 0.3333, 0.1667, 0.2121], ["Si", 0.5, 0.5, 0.2121], ["Si", 0.6667, 0.8333, 0.2121], ["Si", 0.5, 1.0, 0.2121], ["Si", 0.6667, 0.3333, 0.2121], ["Si", 0.8333, 0.6667, 0.2121], ["Si", 0.8333, 0.1667, 0.2121], ["C", 0.1667, 0.6667, 0.2254], ["C", 0.3333, 0.0, 0.2254], ["C", 0.1667, 0.1667, 0.2254], ["C", 0.3333, 0.5, 0.2254], ["C", 0.5, 0.8333, 0.2254], ["C", 0.5, 0.3333, 0.2254], ["C", 0.6667, 0.6667, 0.2254], ["C", 0.8333, 0.0, 0.2254], ["C", 0.6667, 0.1667, 0.2254], ["C", 0.8333, 0.5, 0.2254], ["C", 0.0, 0.8333, 0.2254], ["C", 0.0, 0.3333, 0.2254], ["H", 0.1667, 0.6667, 0.248], ["H", 0.3333, 0.0, 0.248], ["H", 0.1667, 0.1667, 0.248], ["H", 0.3333, 0.5, 0.248], ["H", 0.5, 0.8333, 0.248], ["H", 0.5, 0.3333, 0.248], ["H", 0.6667, 0.6667, 0.248], ["H", 0.8333, 0.0, 0.248], ["H", 0.6667, 0.1667, 0.248], ["H", 0.8333, 0.5, 0.248], ["H", 0.0, 0.8333, 0.248], ["H", 0.0, 0.3333, 0.248], ["O", 0.9037, 0.8294, 0.6734], ["Y", 0.6202, 0.7561, 0.7719], ["Y", 0.2817, 0.7421, 0.8137], ["O", 0.663, 0.3371, 0.9646], ["Y", 0.3208, 0.391, 0.7728], ["O", 0.6791, 0.8383, 0.6108], ["O", 0.6032, 0.1885, 0.7763], ["O", 0.3009, 0.8823, 0.8512], ["N", 0.0026, 0.3448, 0.7355], ["Y", 0.9958, 0.3223, 0.9399], ["N", 0.6462, 0.6922, 0.7261], ["O", 0.2828, 0.072, 0.9104], ["N", 0.6691, 0.3026, 0.6156], ["O", 0.2007, 0.4213, 0.6678], ["Y", 0.9756, 0.1039, 0.8717], ["Y", 0.486, 0.1724, 0.9344], ["O", 0.8943, 0.3746, 0.9018], ["Y", 0.3179, 0.0149, 0.6395], ["O", 0.5158, 0.8497, 0.8031], ["O", 0.8521, 0.5264, 0.6681], ["O", 0.0154, 0.0014, 0.6108], ["Tb", 0.0151, 0.3991, 0.7987], ["O", 0.0414, 0.6797, 0.9025], ["Tb", 0.4345, 0.5667, 0.7041], ["Y", 0.4472, 0.2536, 0.7003], ["O", 0.0085, 0.5225, 0.6128], ["O", 0.4862, 0.0118, 0.9663], ["O", 0.1161, 0.5338, 0.8363], ["O", 0.8379, 0.1771, 0.785], ["Tb", 0.1237, 0.5835, 0.7375], ["O", 0.197, 0.8413, 0.6706], ["Y", 0.8269, 0.8269, 0.9363], ["O", 0.1218, 0.2642, 0.7945], ["O", 0.9932, 0.9948, 0.965], ["O", 0.8461, 0.1576, 0.6123], ["Y", 0.1582, 0.1386, 0.9353], ["Tb", 0.966, 0.0928, 0.769], ["O", 0.3138, 0.6817, 0.7128], ["O", 0.2212, 0.5662, 0.7778], ["N", 0.6265, 0.9929, 0.7307], ["O", 0.1651, 0.8622, 0.9662], ["Y", 0.4425, 0.9103, 0.699], ["Tb", 0.6353, 0.975, 0.9417], ["N", 0.5573, 0.0484, 0.9035], ["Y", 0.0142, 0.7015, 0.6428], ["O", 0.9886, 0.9665, 0.9042], ["Tb", 0.8627, 0.9609, 0.6417], ["Y", 0.3107, 0.0782, 0.8273], ["O", 0.8754, 0.5098, 0.788], ["O", 0.1007, 0.2796, 0.9009], ["O", 0.5003, 0.1143, 0.671], ["Y", 0.4649, 0.6248, 0.9342], ["Y", 0.6741, 0.4785, 0.6383], ["O", 0.3253, 0.6641, 0.6112], ["Y", 0.3843, 0.0423, 0.7636], ["Tb", 0.1921, 0.7156, 0.9416], ["N", 0.0025, 0.5122, 0.9606], ["Y", 0.6827, 0.241, 0.8772], ["N", 0.5115, 0.4588, 0.6722], ["Tb", 0.7507, 0.914, 0.7062], ["Tb", 0.7728, 0.5831, 0.7077], ["O", 0.3239, 0.0281, 0.7208], ["Y", 0.8168, 0.4923, 0.9324], ["Y", 0.1027, 0.9282, 0.7016], ["O", 0.8517, 0.8623, 0.7814], ["O", 0.8347, 0.6693, 0.6124], ["Y", 0.6562, 0.0819, 0.814], ["N", 0.6323, 0.8012, 0.9076], ["O", 0.3351, 0.1832, 0.9657], ["O", 0.4886, 0.9899, 0.6127], ["N", 0.2069, 0.8771, 0.7907], ["N", 0.3435, 0.6723, 0.963], ["Y", 0.4971, 0.7005, 0.637], ["O", 0.6584, 0.3597, 0.7222], ["O", 0.6234, 0.3628, 0.9072], ["Y", 0.6627, 0.1177, 0.6427], ["O", 0.9944, 0.0411, 0.7237], ["O", 0.1775, 0.3272, 0.9637], ["O", 0.17, 0.8409, 0.6105], ["O", 0.3085, 0.6605, 0.9022], ["Y", 0.3128, 0.3281, 0.6428], ["Y", 0.0867, 0.2586, 0.703], ["N", 0.8251, 0.1502, 0.9622], ["N", 0.6528, 0.7982, 0.9645], ["O", 0.1224, 0.0432, 0.8508], ["O", 0.8245, 0.6573, 0.9634], ["O", 0.3699, 0.2181, 0.786], ["N", 0.564, 0.2188, 0.8337], ["O", 0.332, 0.1818, 0.6112], ["O", 0.3162, 0.3532, 0.726], ["O", 0.499, 0.506, 0.6123], ["O", 0.5402, 0.5381, 0.7877], ["Tb", 0.1004, 0.5212, 0.8814], ["O", 0.7904, 0.1191, 0.852], ["Y", 0.7534, 0.2302, 0.7417], ["Y", 0.6192, 0.3741, 0.7982], ["Y", 0.4968, 0.8531, 0.8807], ["O", 0.2324, 0.1389, 0.6724], ["O", 0.9941, 0.7109, 0.7316], ["Y", 0.0172, 0.3581, 0.6383], ["Tb", 0.1434, 0.9027, 0.8837], ["Tb", 0.9713, 0.7427, 0.7781], ["N", 0.5997, 0.8783, 0.6685], ["O", 0.9029, 0.1603, 0.6677], ["O", 0.1633, 0.334, 0.6108]]}, "structure_after_r2scan": {"lattice_angstrom": [[9.228, 5.328, 0.0], [-9.228, 5.328, 0.0], [0.0, 0.0, 47.476]], "sites_fractional": [["Si", 0.0008, 0.5054, 0.5777], ["Si", 0.1676, 0.8347, 0.5762], ["Si", 0.0059, 0.0006, 0.5768], ["Si", 0.1664, 0.3331, 0.5762], ["Si", 0.3295, 0.6651, 0.5771], ["Si", 0.335, 0.1708, 0.5768], ["Si", 0.4997, 0.5, 0.5769], ["Si", 0.67, 0.8347, 0.576], ["Si", 0.4982, 0.9968, 0.5778], ["Si", 0.668, 0.3246, 0.58], ["Si", 0.8342, 0.6676, 0.5774], ["Si", 0.8357, 0.1641, 0.5773], ["C", 0.1665, 0.6678, 0.5635], ["C", 0.335, 0.0025, 0.5642], ["C", 0.1683, 0.1682, 0.5633], ["C", 0.3332, 0.4997, 0.5639], ["C", 0.4998, 0.8318, 0.5643], ["C", 0.504, 0.3346, 0.5648], ["C", 0.6672, 0.6664, 0.5641], ["C", 0.8374, 0.0002, 0.5638], ["C", 0.6673, 0.1614, 0.5645], ["C", 0.8316, 0.4984, 0.5651], ["C", 0.0002, 0.8323, 0.5636], ["C", 0.9995, 0.3354, 0.5647], ["Si", 0.1663, 0.6666, 0.524], ["Si", 0.3339, 0.0007, 0.5243], ["Si", 0.167, 0.1669, 0.5239], ["Si", 0.3334, 0.4999, 0.5242], ["Si", 0.4998, 0.8332, 0.5243], ["Si", 0.5012, 0.3337, 0.5247], ["Si", 0.6667, 0.6662, 0.5242], ["Si", 0.834, 0.0001, 0.5241], ["Si", 0.6666, 0.1657, 0.5246], ["Si", 0.8326, 0.4994, 0.5249], ["Si", 0.9997, 0.8328, 0.5241], ["Si", 0.9995, 0.3338, 0.5245], ["C", 0.1667, 0.5, 0.511], ["C", 0.3333, 0.8333, 0.511], ["C", 0.1667, 1.0, 0.511], ["C", 0.3333, 0.3333, 0.511], ["C", 0.5, 0.6667, 0.511], ["C", 0.5, 0.1667, 0.511], ["C", 0.6667, 0.5, 0.511], ["C", 0.8333, 0.8333, 0.511], ["C", 0.6667, 1.0, 0.511], ["C", 0.8333, 0.3333, 0.511], ["C", 0.0, 0.6667, 0.511], ["C", 0.0, 0.1667, 0.511], ["Si", 0.1667, 0.5, 0.4712], ["Si", 0.3333, 0.8333, 0.4712], ["Si", 0.1667, 1.0, 0.4712], ["Si", 0.3333, 0.3333, 0.4712], ["Si", 0.5, 0.6667, 0.4712], ["Si", 0.5, 0.1667, 0.4712], ["Si", 0.6667, 0.5, 0.4712], ["Si", 0.8333, 0.8333, 0.4712], ["Si", 0.6667, 1.0, 0.4712], ["Si", 0.8333, 0.3333, 0.4712], ["Si", 0.0, 0.6667, 0.4712], ["Si", 0.0, 0.1667, 0.4712], ["C", 0.1667, 0.6667, 0.4579], ["C", 0.3333, 0.0, 0.4579], ["C", 0.1667, 0.1667, 0.4579], ["C", 0.3333, 0.5, 0.4579], ["C", 0.5, 0.8333, 0.4579], ["C", 0.5, 0.3333, 0.4579], ["C", 0.6667, 0.6667, 0.4579], ["C", 0.8333, 0.0, 0.4579], ["C", 0.6667, 0.1667, 0.4579], ["C", 0.8333, 0.5, 0.4579], ["C", 0.0, 0.8333, 0.4579], ["C", 0.0, 0.3333, 0.4579], ["Si", 0.1667, 0.6667, 0.4181], ["Si", 0.3333, 0.0, 0.4181], ["Si", 0.1667, 0.1667, 0.4181], ["Si", 0.3333, 0.5, 0.4181], ["Si", 0.5, 0.8333, 0.4181], ["Si", 0.5, 0.3333, 0.4181], ["Si", 0.6667, 0.6667, 0.4181], ["Si", 0.8333, 0.0, 0.4181], ["Si", 0.6667, 0.1667, 0.4181], ["Si", 0.8333, 0.5, 0.4181], ["Si", 0.0, 0.8333, 0.4181], ["Si", 0.0, 0.3333, 0.4181], ["C", 1.0, 0.5, 0.405], ["C", 0.1667, 0.8333, 0.405], ["C", 0.0, 0.0, 0.405], ["C", 0.1667, 0.3333, 0.405], ["C", 0.3333, 0.6667, 0.405], ["C", 0.3333, 0.1667, 0.405], ["C", 0.5, 0.5, 0.405], ["C", 0.6667, 0.8333, 0.405], ["C", 0.5, 1.0, 0.405], ["C", 0.6667, 0.3333, 0.405], ["C", 0.8333, 0.6667, 0.405], ["C", 0.8333, 0.1667, 0.405], ["Si", 1.0, 0.5, 0.3651], ["Si", 0.1667, 0.8333, 0.3651], ["Si", 0.0, 0.0, 0.3651], ["Si", 0.1667, 0.3333, 0.3651], ["Si", 0.3333, 0.6667, 0.3651], ["Si", 0.3333, 0.1667, 0.3651], ["Si", 0.5, 0.5, 0.3651], ["Si", 0.6667, 0.8333, 0.3651], ["Si", 0.5, 1.0, 0.3651], ["Si", 0.6667, 0.3333, 0.3651], ["Si", 0.8333, 0.6667, 0.3651], ["Si", 0.8333, 0.1667, 0.3651], ["C", 0.1667, 0.6667, 0.3518], ["C", 0.3333, 0.0, 0.3518], ["C", 0.1667, 0.1667, 0.3518], ["C", 0.3333, 0.5, 0.3518], ["C", 0.5, 0.8333, 0.3518], ["C", 0.5, 0.3333, 0.3518], ["C", 0.6667, 0.6667, 0.3518], ["C", 0.8333, 0.0, 0.3518], ["C", 0.6667, 0.1667, 0.3518], ["C", 0.8333, 0.5, 0.3518], ["C", 0.0, 0.8333, 0.3518], ["C", 0.0, 0.3333, 0.3518], ["H", 0.1667, 0.6667, 0.3293], ["H", 0.3333, 0.0, 0.3293], ["H", 0.1667, 0.1667, 0.3293], ["H", 0.3333, 0.5, 0.3293], ["H", 0.5, 0.8333, 0.3293], ["H", 0.5, 0.3333, 0.3293], ["H", 0.6667, 0.6667, 0.3293], ["H", 0.8333, 0.0, 0.3293], ["H", 0.6667, 0.1667, 0.3293], ["H", 0.8333, 0.5, 0.3293], ["H", 0.0, 0.8333, 0.3293], ["H", 0.0, 0.3333, 0.3293], ["Si", 0.0022, 0.5038, 0.9971], ["Si", 0.165, 0.8398, 0.0001], ["Si", 0.995, 0.9976, 0.0003], ["Si", 0.166, 0.3302, 0.9988], ["Si", 0.3364, 0.6705, 0.998], ["Si", 0.3298, 0.1674, 0.0003], ["Si", 0.4996, 0.4995, 0.008], ["Si", 0.6616, 0.8275, 0.9993], ["Si", 0.4951, 0.0018, 0.0009], ["Si", 0.6688, 0.3339, 0.9995], ["Si", 0.8324, 0.6629, 0.9994], ["Si", 0.8309, 0.1633, 0.9983], ["C", 0.1678, 0.6699, 0.0119], ["C", 0.3311, 0.0033, 0.0141], ["C", 0.1635, 0.1651, 0.0133], ["C", 0.3315, 0.4993, 0.0126], ["C", 0.4992, 0.8349, 0.0131], ["C", 0.5, 0.3323, 0.0134], ["C", 0.6677, 0.6649, 0.0139], ["C", 0.8294, 0.9969, 0.0131], ["C", 0.6659, 0.1673, 0.013], ["C", 0.8344, 0.4995, 0.0126], ["C", 0.9952, 0.8313, 0.0132], ["C", 0.0006, 0.3343, 0.0115], ["Si", 0.1669, 0.6674, 0.052], ["Si", 0.3325, 0.0002, 0.0532], ["Si", 0.1652, 0.1657, 0.0529], ["Si", 0.332, 0.4999, 0.0535], ["Si", 0.4998, 0.8341, 0.0526], ["Si", 0.5002, 0.3324, 0.0538], ["Si", 0.6679, 0.6671, 0.0539], ["Si", 0.8323, 0.9997, 0.0525], ["Si", 0.6673, 0.1668, 0.0526], ["Si", 0.8345, 0.4999, 0.0525], ["Si", 0.9989, 0.8324, 0.0528], ["Si", 0.9998, 0.3333, 0.0519], ["C", 0.1667, 0.5, 0.0662], ["C", 0.3333, 0.8333, 0.0662], ["C", 0.1667, 1.0, 0.0662], ["C", 0.3333, 0.3333, 0.0662], ["C", 0.5, 0.6667, 0.0662], ["C", 0.5, 0.1667, 0.0662], ["C", 0.6667, 0.5, 0.0662], ["C", 0.8333, 0.8333, 0.0662], ["C", 0.6667, 1.0, 0.0662], ["C", 0.8333, 0.3333, 0.0662], ["C", 0.0, 0.6667, 0.0662], ["C", 0.0, 0.1667, 0.0662], ["Si", 0.1667, 0.5, 0.1061], ["Si", 0.3333, 0.8333, 0.1061], ["Si", 0.1667, 1.0, 0.1061], ["Si", 0.3333, 0.3333, 0.1061], ["Si", 0.5, 0.6667, 0.1061], ["Si", 0.5, 0.1667, 0.1061], ["Si", 0.6667, 0.5, 0.1061], ["Si", 0.8333, 0.8333, 0.1061], ["Si", 0.6667, 1.0, 0.1061], ["Si", 0.8333, 0.3333, 0.1061], ["Si", 0.0, 0.6667, 0.1061], ["Si", 0.0, 0.1667, 0.1061], ["C", 0.1667, 0.6667, 0.1194], ["C", 0.3333, 0.0, 0.1194], ["C", 0.1667, 0.1667, 0.1194], ["C", 0.3333, 0.5, 0.1194], ["C", 0.5, 0.8333, 0.1194], ["C", 0.5, 0.3333, 0.1194], ["C", 0.6667, 0.6667, 0.1194], ["C", 0.8333, 0.0, 0.1194], ["C", 0.6667, 0.1667, 0.1194], ["C", 0.8333, 0.5, 0.1194], ["C", 0.0, 0.8333, 0.1194], ["C", 0.0, 0.3333, 0.1194], ["Si", 0.1667, 0.6667, 0.1591], ["Si", 0.3333, 0.0, 0.1591], ["Si", 0.1667, 0.1667, 0.1591], ["Si", 0.3333, 0.5, 0.1591], ["Si", 0.5, 0.8333, 0.1591], ["Si", 0.5, 0.3333, 0.1591], ["Si", 0.6667, 0.6667, 0.1591], ["Si", 0.8333, 0.0, 0.1591], ["Si", 0.6667, 0.1667, 0.1591], ["Si", 0.8333, 0.5, 0.1591], ["Si", 0.0, 0.8333, 0.1591], ["Si", 0.0, 0.3333, 0.1591], ["C", 1.0, 0.5, 0.1722], ["C", 0.1667, 0.8333, 0.1722], ["C", 0.0, 0.0, 0.1722], ["C", 0.1667, 0.3333, 0.1722], ["C", 0.3333, 0.6667, 0.1722], ["C", 0.3333, 0.1667, 0.1722], ["C", 0.5, 0.5, 0.1722], ["C", 0.6667, 0.8333, 0.1722], ["C", 0.5, 1.0, 0.1722], ["C", 0.6667, 0.3333, 0.1722], ["C", 0.8333, 0.6667, 0.1722], ["C", 0.8333, 0.1667, 0.1722], ["Si", 1.0, 0.5, 0.2121], ["Si", 0.1667, 0.8333, 0.2121], ["Si", 0.0, 0.0, 0.2121], ["Si", 0.1667, 0.3333, 0.2121], ["Si", 0.3333, 0.6667, 0.2121], ["Si", 0.3333, 0.1667, 0.2121], ["Si", 0.5, 0.5, 0.2121], ["Si", 0.6667, 0.8333, 0.2121], ["Si", 0.5, 1.0, 0.2121], ["Si", 0.6667, 0.3333, 0.2121], ["Si", 0.8333, 0.6667, 0.2121], ["Si", 0.8333, 0.1667, 0.2121], ["C", 0.1667, 0.6667, 0.2254], ["C", 0.3333, 0.0, 0.2254], ["C", 0.1667, 0.1667, 0.2254], ["C", 0.3333, 0.5, 0.2254], ["C", 0.5, 0.8333, 0.2254], ["C", 0.5, 0.3333, 0.2254], ["C", 0.6667, 0.6667, 0.2254], ["C", 0.8333, 0.0, 0.2254], ["C", 0.6667, 0.1667, 0.2254], ["C", 0.8333, 0.5, 0.2254], ["C", 0.0, 0.8333, 0.2254], ["C", 0.0, 0.3333, 0.2254], ["H", 0.1667, 0.6667, 0.248], ["H", 0.3333, 0.0, 0.248], ["H", 0.1667, 0.1667, 0.248], ["H", 0.3333, 0.5, 0.248], ["H", 0.5, 0.8333, 0.248], ["H", 0.5, 0.3333, 0.248], ["H", 0.6667, 0.6667, 0.248], ["H", 0.8333, 0.0, 0.248], ["H", 0.6667, 0.1667, 0.248], ["H", 0.8333, 0.5, 0.248], ["H", 0.0, 0.8333, 0.248], ["H", 0.0, 0.3333, 0.248], ["O", 0.8989, 0.8261, 0.6738], ["Y", 0.604, 0.7637, 0.7695], ["Y", 0.2653, 0.7486, 0.8133], ["O", 0.6622, 0.3385, 0.9652], ["Y", 0.3106, 0.3927, 0.772], ["O", 0.6776, 0.8385, 0.6109], ["O", 0.591, 0.1894, 0.7758], ["O", 0.3002, 0.897, 0.8496], ["N", 0.9967, 0.3369, 0.7364], ["Y", 0.9954, 0.3229, 0.9397], ["N", 0.6403, 0.6891, 0.7256], ["O", 0.2865, 0.0785, 0.9106], ["N", 0.6683, 0.301, 0.6156], ["O", 0.2023, 0.421, 0.6681], ["Y", 0.9447, 0.075, 0.8745], ["Y", 0.4857, 0.1744, 0.9354], ["O", 0.8912, 0.3745, 0.9012], ["Y", 0.3163, 0.011, 0.6392], ["O", 0.4932, 0.859, 0.7996], ["O", 0.8505, 0.5214, 0.6673], ["O", 0.0188, 0.0023, 0.6109], ["Tb", 0.0058, 0.4055, 0.7986], ["O", 0.0458, 0.6797, 0.9024], ["Tb", 0.4298, 0.5658, 0.7027], ["Y", 0.4445, 0.2509, 0.7001], ["O", 0.0066, 0.5196, 0.6127], ["O", 0.4837, 0.0091, 0.9666], ["O", 0.1045, 0.5405, 0.8365], ["O", 0.8272, 0.1823, 0.7868], ["Tb", 0.1121, 0.5812, 0.7368], ["O", 0.1945, 0.8374, 0.6706], ["Y", 0.8305, 0.8262, 0.9378], ["O", 0.114, 0.2696, 0.795], ["O", 0.9928, 0.9951, 0.9656], ["O", 0.8458, 0.1571, 0.6125], ["Y", 0.1566, 0.139, 0.9354], ["Tb", 0.9558, 0.0994, 0.7686], ["O", 0.3121, 0.6827, 0.7149], ["O", 0.2057, 0.5732, 0.7776], ["N", 0.631, 0.9896, 0.7318], ["O", 0.1647, 0.8608, 0.9664], ["Y", 0.4422, 0.9089, 0.6994], ["Tb", 0.6391, 0.9811, 0.942], ["N", 0.5599, 0.0568, 0.9042], ["Y", 0.0134, 0.697, 0.6419], ["O", 0.9913, 0.9579, 0.9059], ["Tb", 0.8624, 0.9599, 0.641], ["Y", 0.2931, 0.0826, 0.8271], ["O", 0.8614, 0.5135, 0.7872], ["O", 0.0828, 0.2586, 0.9016], ["O", 0.498, 0.1115, 0.6713], ["Y", 0.4682, 0.6362, 0.9312], ["Y", 0.6734, 0.4777, 0.6374], ["O", 0.3216, 0.6613, 0.6113], ["Y", 0.3715, 0.0403, 0.7644], ["Tb", 0.1967, 0.7186, 0.9413], ["N", 0.0047, 0.514, 0.9607], ["Y", 0.6738, 0.2489, 0.8774], ["N", 0.5146, 0.4563, 0.6724], ["Tb", 0.7516, 0.9108, 0.7056], ["Tb", 0.7654, 0.5811, 0.7059], ["O", 0.3217, 0.0259, 0.7213], ["Y", 0.8173, 0.4919, 0.9333], ["Y", 0.1002, 0.9256, 0.7011], ["O", 0.8329, 0.8669, 0.7807], ["O", 0.8344, 0.6708, 0.6125], ["Y", 0.6385, 0.0824, 0.8137], ["N", 0.6524, 0.821, 0.9061], ["O", 0.3344, 0.185, 0.9661], ["O", 0.4879, 0.9879, 0.6128], ["N", 0.1859, 0.8823, 0.791], ["N", 0.3438, 0.6653, 0.9626], ["Y", 0.4948, 0.6998, 0.6363], ["O", 0.6553, 0.3579, 0.7221], ["O", 0.6203, 0.3674, 0.9082], ["Y", 0.6615, 0.1212, 0.6419], ["O", 0.9965, 0.0406, 0.724], ["O", 0.1737, 0.3246, 0.9641], ["O", 0.1688, 0.8393, 0.6105], ["O", 0.3197, 0.6656, 0.9005], ["Y", 0.3125, 0.3259, 0.6423], ["Y", 0.0848, 0.2553, 0.7028], ["N", 0.8265, 0.155, 0.9626], ["N", 0.6504, 0.7974, 0.9642], ["O", 0.1044, 0.036, 0.8519], ["O", 0.8231, 0.6549, 0.9643], ["O", 0.3596, 0.2216, 0.7855], ["N", 0.5567, 0.2276, 0.8336], ["O", 0.333, 0.1802, 0.6114], ["O", 0.313, 0.3536, 0.7255], ["O", 0.4979, 0.5052, 0.6123], ["O", 0.5259, 0.5438, 0.7871], ["Tb", 0.1023, 0.5258, 0.8815], ["O", 0.7395, 0.0719, 0.8545], ["Y", 0.7448, 0.2275, 0.7422], ["Y", 0.6056, 0.377, 0.7971], ["Y", 0.5293, 0.8817, 0.8781], ["O", 0.2299, 0.1371, 0.6724], ["O", 0.986, 0.7104, 0.7307], ["Y", 0.0175, 0.3568, 0.6382], ["Tb", 0.1479, 0.9055, 0.8842], ["Tb", 0.9518, 0.7457, 0.7762], ["N", 0.5896, 0.8678, 0.6697], ["O", 0.9042, 0.1579, 0.6679], ["O", 0.163, 0.3324, 0.6109]]}, "definitions": "The barrier for holes is the channel's valence edge less the insulator's, and that for electrons is the insulator's conduction edge less the channel's. By our own rule, the glass's valence edge passes over one filled level for every 20 anions, which in oxides usually puts it 0.2 to 0.7 eV under the highest, and with nitrogen can put it further. Its conduction edge passes over up to as many empty levels that are spread over fewer than ten atoms.", "run_times": ["r²SCAN and HSE06 on the channel's crystal in our DFT code (8 atoms): 8 s on 16 vCPUs (Intel Xeon).", "melt, quench and vibrations of the glass with PET-MAD, 6 runs (97 atoms): 1,461 to 2,241 s each on 4 vCPUs (AMD EPYC).", "r²SCAN relaxation of the glass in our DFT code, 6 runs (97 atoms): 212 to 545 s each on 16 vCPUs (Intel Xeon).", "levels of the glass in our DFT code, once with HSE06 and twice with dielectric-dependent PBE0, 6 runs (97 atoms): 328 to 853 s each on 16 vCPUs (Intel Xeon).", "melt and quench of the insulator on the channel with PET-MAD, 10 runs (273 atoms): 645 to 2,312 s each on 16 vCPUs (AMD EPYC, Intel Xeon).", "r²SCAN relaxation of the stack in our DFT code, 10 runs (369 atoms): 229 to 642 s each on 16 vCPUs (Intel Xeon)."]}